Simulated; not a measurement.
{"material": "A free film of polar orthorhombic (Pca2₁) HfO2 with (001) faces, 6 layers of cations thick, in a 1×2 cell, at its crystal's own lattice, with 2 × (OH⁻ added on the polarisation's positive face and H⁺ added on its negative one) in the cell, doped with 1 × (2 In for Hf and 1 O vacancy) in the cell", "series": ["A free film of polar orthorhombic (Pca2₁) HfO2 with (001) faces, 6 layers of cations thick, in a 1×2 cell, at its crystal's own lattice, with 2 × (OH⁻ added on the polarisation's positive face and H⁺ added on its negative one) in the cell, doped with 1 × (a dopant's neutral group) in the cell. What changes is the dopant.", "A free film of HfO2, 6 layers of cations thick, with 4 in each, at its crystal's own lattice, doped with 1 × (2 In for Hf and 1 O vacancy) in the cell. What changes is the phase and its face.", "A free film of a compound in the phase polar orthorhombic (Pca2₁) with (001) faces, 6 layers of cations thick, in a 1×2 cell, at its crystal's own lattice, with 2 × (OH⁻ added on the polarisation's positive face and H⁺ added on its negative one) in the cell, doped with 1 × (2 In for the host's cation and 1 O vacancy) in the cell. What changes is the compound."], "method": "Plane-wave PAW DFT in VASP 6.6.1, with static nuclei and a 600 eV cutoff, on a neutral periodic film of Hf22In2O49H4 with 14 Å of vacuum and a dipole correction. It was cut from the crystal's r²SCAN+rVV10 structure (indexed on a cell of 5.225, 5.015 and 5.038 Å at 90.0°, 90.0° and 90.0°), with a face of 5.015 × 10.449 Å at 90.0°. Energies are on a 2×1 k-mesh that is shifted off Γ. Levels are on a 2×1 one with Γ, which can miss a band's edge, and so are HSE06's energies, as differences from r²SCAN+rVV10's. One-shot HSE06 is HSE06's energy and levels on r²SCAN+rVV10's orbitals, without self-consistency. There is no vibrational energy, substrate or electrode. The cell has 24 cation sites, 4 in each layer, so the dopants aren't dilute. At each depth the learned potential PET-MAD, with an electrostatic term of ours, searched their sites and surroundings, from the undoped film's r²SCAN+rVV10 structure. The dopants stay in the named layers of cations, or for an anion beside them, and anything that only balances their charge may lie about a layer further. The middle is only 2 layers under a face's, so it isn't the bulk. It is both central layers, which dopants may share, so the sign of the vacuum's step there can depend on which the search took. The faces' water and hydroxyls start as in the undoped film. Their protons may move, and their O may be replaced or taken, but they weren't otherwise searched again. A vacancy is the undoped film's site that ends empty, so one at an adsorbed water's or hydroxyl's place means that this has filled the vacancy in the lattice. r²SCAN+rVV10 relaxed the lowest few, with every atom free and steps from PET-MAD, and the other functionals' values are single points on the lowest that keeps the phase, or failing that the lowest. For the solution energy the undoped film takes up 2 cations of bixbyite In2O3 and gives off 2 cations of monoclinic HfO2. By our own mark, a doped film keeps its phase if the bonds of the half of its cations that lie furthest from the dopants are, as vectors, within 0.16 Å of the undoped film's on average.", "known_errors": ["r²SCAN+rVV10's segregation energies, against 4 estimated from annealed surfaces (Y in ZrO2 and Al2O3, Ca in MgO and Mg in Al2O3): 143% off on average (our mark is 50%), and 3 are too large in size; 4 of 4 have the right sign. This missed our marks. Their trends across dopants, and the solution energies, are unchecked.", "The crystals' ionisation energies in HSE06, one-shot or self-consistent, against 9 from photoemission on oxides and GaN: 7% off on average (our mark is 10%), and 3 are too large in size; the changes between them are 71% off (mark 50%), and 24 of 27 go the right way. This missed our marks.", "A search with twice the effort, from another seed, found a lower form, by over 0.05 eV a cell, in 3 of 35 of the dopants' depths that keep their phase. The largest gain was 1.05 eV a cell, or 70% of their mean solution energy.", "With hydrogen on the faces, the levels depend on which of several nearly tied arrangements is lowest. In 33 of our first 94 watered films with several forms, those within 0.1 eV of each other differed by over 0.5 eV in the vacuum's step, and by up to 1.9 eV, or 30% of an ionisation energy.", "In PBEsol, Quantum ESPRESSO's energies for each area differ from VASP's by 1.1% on average, in 82 of our bare films.", "On average over the 348 of our bare HfO2 films that had both, one-shot HSE06 differs from self-consistent HSE06 by 0.3% in the energy for each area, +0.05 eV (+0.6%) in the ionisation energy and +0.13 eV (+2.5%) in the gap.", "Another code, our DFT code, with its own PAW files, puts the polar, antipolar and tetragonal crystals' r²SCAN+rVV10 energies over the monoclinic's within 2.1 meV per cation of VASP's, and within 3.5%.", "A dopant's own empty level may be further off. One-shot gaps are wider than self-consistent ones by 10% in TiO2, 32% in CeO2, and within 5% of them in our other compounds that had both.", "A doped film often has several nearly tied forms, and which is lowest can change the vacuum's step by 1 eV, or as much as its whole size."], "doubts": ["Some of these results are doubtful; see the notes after them."], "thickness_at_the_crystal's_density_nm": 1.51, "the_polarisation's_positive_face": "bottom", "segregation_energy_eV_per_In": {"about": "The film's energy with the dopants there, over that with them in its middle.", "in the top layer": {"r²SCAN+rVV10": -0.441, "r²SCAN": -0.34, "PBEsol": -0.372, "LDA": -0.55, "one-shot HSE06": -0.309, "methods_agree_on_the_sign": "yes"}, "in the bottom layer": {"r²SCAN+rVV10": -0.184, "r²SCAN": -0.145, "PBEsol": -0.176, "LDA": -0.207, "one-shot HSE06": -0.116, "methods_agree_on_the_sign": "yes"}}, "about_the_edges": "Against the vacuum beside each face. The film's own edges are its last filled and first empty levels, wherever in the film they lie.", "the_undoped_film's_own_edges_eV": {"r²SCAN+rVV10": {"top": {"ionisation_energy": 5.83, "electron_affinity": 1.64}, "bottom": {"ionisation_energy": 6.91, "electron_affinity": 2.72}, "gap": 4.19}, "one-shot HSE06": {"top": {"ionisation_energy": 6.58, "electron_affinity": 1.32}, "bottom": {"ionisation_energy": 7.66, "electron_affinity": 2.4}, "gap": 5.26}}, "about_the_sites": "Coordinations are Hoppe's effective ones, with their weighted bond lengths, and charges are Bader's. A vacancy's place is the undoped film's O site that is left over when the others are paired with the doped film's anions. Those often move so that two or more sites share the vacancy, and another of them, a few Å away, could then as well have been given.", "with_the_dopants": {"in the top layer": {"search": "PET-MAD relaxed 1230 starts, of which 0 left the phase, and r²SCAN+rVV10 relaxed 3. Of PET-MAD's starts, 19 came from the forms that like dopants or hosts take. The others ended +0.02 and +0.27 eV from this one.", "r²SCAN+rVV10_change_in_the_bonds_far_from_them_A": 0.01, "that_change_in_each_layer_from_the_top_A": [0.74, 0.23, 0.06, 0.02, 0.01, 0.01], "solution_energy_eV_per_In": {"r²SCAN+rVV10": -0.275, "r²SCAN": -0.226, "PBEsol": -0.249, "LDA": -0.374, "one-shot HSE06": -0.233, "methods_agree_on_the_sign": "yes"}, "change_from_the_undoped_film_in_the_top's_vacuum_over_the_bottom's_eV": {"r²SCAN+rVV10": 0.08, "r²SCAN": 0.07, "PBEsol": 0.11, "LDA": 0.13}, "the_film's_own_edges_eV": {"r²SCAN+rVV10": {"top": {"ionisation_energy": 5.69, "electron_affinity": 2.7}, "bottom": {"ionisation_energy": 6.69, "electron_affinity": 3.7}, "gap": 2.99}, "one-shot HSE06": {"top": {"ionisation_energy": 6.46, "electron_affinity": 2.4}, "bottom": {"ionisation_energy": 7.46, "electron_affinity": 3.4}, "gap": 4.06}}, "r²SCAN+rVV10_sites": [{"what": "In", "depth_under_the_top_layer_A": 0.02, "coordination": 4.9, "bond_A": 2.111, "bader_charge_e": 1.92}, {"what": "In", "depth_under_the_top_layer_A": 0.02, "distances_to_those_before_A": [3.68], "coordination": 4.9, "bond_A": 2.119, "bader_charge_e": 1.91}, {"what": "O vacancy", "depth_under_the_top_layer_A": -1.28, "distances_to_those_before_A": [2.19, 2.32]}]}, "in the middle": {"search": "PET-MAD relaxed 1165 starts, of which 241 left the phase, and r²SCAN+rVV10 relaxed 3. Of PET-MAD's starts, 15 came from the forms that like dopants or hosts take. The others ended +0.00 and +0.00 eV from this one.", "r²SCAN+rVV10_change_in_the_bonds_far_from_them_A": 0.14, "that_change_in_each_layer_from_the_top_A": [0.49, 0.52, 0.31, 0.16, 0.04, 0.02], "solution_energy_eV_per_In": {"r²SCAN+rVV10": 0.166, "r²SCAN": 0.115, "PBEsol": 0.123, "LDA": 0.176, "one-shot HSE06": 0.075, "methods_agree_on_the_sign": "yes"}, "change_from_the_undoped_film_in_the_top's_vacuum_over_the_bottom's_eV": {"r²SCAN+rVV10": 1.45, "r²SCAN": 1.46, "PBEsol": 1.36, "LDA": 1.37}, "the_film's_own_edges_eV": {"r²SCAN+rVV10": {"top": {"ionisation_energy": 7.06, "electron_affinity": 2.91}, "bottom": {"ionisation_energy": 6.68, "electron_affinity": 2.53}, "gap": 4.15}, "one-shot HSE06": {"top": {"ionisation_energy": 7.82, "electron_affinity": 2.55}, "bottom": {"ionisation_energy": 7.45, "electron_affinity": 2.17}, "gap": 5.27}}, "r²SCAN+rVV10_sites": [{"what": "In", "depth_under_the_top_layer_A": 5.04, "coordination": 5.8, "bond_A": 2.179, "bader_charge_e": 1.97}, {"what": "In", "depth_under_the_top_layer_A": 5.05, "distances_to_those_before_A": [3.35], "coordination": 5.6, "bond_A": 2.166, "bader_charge_e": 1.97}, {"what": "O vacancy", "depth_under_the_top_layer_A": 3.4, "distances_to_those_before_A": [3.19, 1.98]}]}, "in the bottom layer": {"search": "PET-MAD relaxed 1279 starts, of which 0 left the phase, and r²SCAN+rVV10 relaxed 3. Of PET-MAD's starts, 17 came from the forms that like dopants or hosts take. The others ended +0.00 and +0.00 eV from this one.", "r²SCAN+rVV10_change_in_the_bonds_far_from_them_A": 0.02, "that_change_in_each_layer_from_the_top_A": [0.01, 0.01, 0.03, 0.06, 0.19, 0.72], "solution_energy_eV_per_In": {"r²SCAN+rVV10": -0.018, "r²SCAN": -0.03, "PBEsol": -0.052, "LDA": -0.032, "one-shot HSE06": -0.04, "methods_agree_on_the_sign": "too close to tell"}, "change_from_the_undoped_film_in_the_top's_vacuum_over_the_bottom's_eV": {"r²SCAN+rVV10": -0.7, "r²SCAN": -0.7, "PBEsol": -0.67, "LDA": -0.67}, "the_film's_own_edges_eV": {"r²SCAN+rVV10": {"top": {"ionisation_energy": 5.68, "electron_affinity": 2.3}, "bottom": {"ionisation_energy": 7.45, "electron_affinity": 4.08}, "gap": 3.37}, "one-shot HSE06": {"top": {"ionisation_energy": 6.44, "electron_affinity": 1.98}, "bottom": {"ionisation_energy": 8.22, "electron_affinity": 3.76}, "gap": 4.46}}, "r²SCAN+rVV10_sites": [{"what": "In", "depth_under_the_top_layer_A": 12.44, "coordination": 4.6, "bond_A": 2.125, "bader_charge_e": 1.92}, {"what": "In", "depth_under_the_top_layer_A": 12.66, "distances_to_those_before_A": [3.63], "coordination": 4.8, "bond_A": 2.129, "bader_charge_e": 1.92}, {"what": "O vacancy", "depth_under_the_top_layer_A": 13.85, "distances_to_those_before_A": [2.42, 3.99]}]}}, "r²SCAN+rVV10_structure_with_the_dopants_in_the_top_layer": {"cell_A": [[5.015, 0.0, 0.0], [0.0, 10.449, 0.0], [0.0, 0.0, 30.2]], "fractional_positions": {"H": "0.5717 0.6611 0.7690; 0.4184 0.1045 0.7665; 0.6974 0.4547 0.2443; 0.3125 0.1827 0.2310", "O": "0.5169 0.1556 0.7455; 0.4863 0.6176 0.7446; 0.5270 0.8883 0.7415; 0.1122 0.4379 0.6861; 0.9213 0.1775 0.6825; 0.9519 0.6956 0.6819; 0.0839 0.9334 0.6818; 0.5677 0.3688 0.6635; 0.4715 0.1095 0.6588; 0.4695 0.6282 0.6587; 0.5587 0.8701 0.6573; 0.0951 0.3120 0.6000; 0.9426 0.5616 0.5991; 0.9372 0.0634 0.5967; 0.0962 0.8127 0.5960; 0.5599 0.3801 0.5795; 0.4733 0.1297 0.5772; 0.4773 0.6292 0.5767; 0.5612 0.8794 0.5758; 0.0973 0.4367 0.5165; 0.9390 0.1859 0.5151; 0.9421 0.6836 0.5144; 0.0959 0.9346 0.5141; 0.5609 0.3675 0.4957; 0.4714 0.1176 0.4943; 0.4786 0.6185 0.4933; 0.5633 0.8680 0.4924; 0.0960 0.3120 0.4356; 0.9347 0.0605 0.4327; 0.1093 0.8078 0.4322; 0.9338 0.5597 0.4322; 0.5533 0.3805 0.4127; 0.4686 0.1273 0.4117; 0.4747 0.6295 0.4090; 0.5724 0.8785 0.4079; 0.9064 0.2006 0.3569; 0.1027 0.9364 0.3542; 0.0909 0.4419 0.3526; 0.9448 0.6873 0.3525; 0.4405 0.1268 0.3301; 0.5435 0.3689 0.3299; 0.5595 0.8745 0.3217; 0.4792 0.6209 0.3214; 0.8783 0.0566 0.2872; 0.0654 0.3060 0.2737; 0.1250 0.8221 0.2689; 0.9361 0.5708 0.2665; 0.5455 0.3955 0.2459; 0.4360 0.1221 0.2441", "Hf": "0.7214 0.0071 0.7002; 0.3155 0.7713 0.7001; 0.2869 0.4820 0.6210; 0.7488 0.2310 0.6204; 0.7562 0.7320 0.6177; 0.2785 0.9823 0.6167; 0.2846 0.2653 0.5366; 0.7463 0.5145 0.5363; 0.7489 0.0158 0.5348; 0.2902 0.7652 0.5344; 0.2794 0.4833 0.4542; 0.7454 0.2295 0.4530; 0.7578 0.7324 0.4518; 0.2844 0.9807 0.4515; 0.2700 0.2660 0.3730; 0.7309 0.5115 0.3701; 0.3089 0.7690 0.3680; 0.7467 0.0234 0.3667; 0.8135 0.7339 0.2935; 0.2430 0.9945 0.2899; 0.2445 0.4677 0.2888; 0.7100 0.2333 0.2871", "In": "0.2783 0.2565 0.6987; 0.7554 0.5243 0.6986"}}, "notes_on_the_results": {"doubts": ["With the host's own atoms put back, the film with the dopants in the bottom layer relaxes in PET-MAD to 1.39 eV over the undoped film, so its values probably include a lasting rearrangement of the host or its protons.", "With the dopants in the middle, the bonds of a face's layer change by 0.49 Å, though the film passes our mark, so the values that count from it include that rearrangement."]}, "run_times": ["a crystal's r²SCAN+rVV10 relaxation in VASP, with steps from PET-MAD (12 atoms): 430 s on 8 vCPUs (AMD EPYC).", "a search of the faces with the learned potential PET-MAD, 4 runs (36 to 78 atoms): 380 to 760 s each on 16 vCPUs (AMD EPYC, Intel Xeon).", "a film's r²SCAN+rVV10 relaxation in VASP, with steps from PET-MAD, 15 runs (77 to 78 atoms): 1,020 to 2,533 s each on 16 vCPUs (AMD EPYC, Intel Xeon).", "a search of the dopants' sites with the learned potential PET-MAD, 16 runs (77 atoms): 267 to 1,909 s each on 32 vCPUs (AMD EPYC, Intel Xeon).", "a search of the dopants' sites with the learned potential PET-MAD, 11 runs (77 atoms): 31 to 197 s each on 8 vCPUs (AMD EPYC, Intel Xeon).", "a film's single points in VASP, in r²SCAN+rVV10, r²SCAN, PBEsol and the LDA, with Bader's charges by critic2, 4 runs (77 to 78 atoms): 1,553 to 2,543 s each on 16 vCPUs (AMD EPYC, Intel Xeon).", "a film's one-shot HSE06 single point in VASP, after one in r²SCAN+rVV10, 4 runs (77 to 78 atoms): 570 to 975 s each on 32 vCPUs (AMD EPYC, Intel Xeon).", "a crystal's single points in VASP, in r²SCAN+rVV10, r²SCAN, PBEsol and the LDA, with Bader's charges by critic2 (24 atoms): 327 s on 8 vCPUs (AMD EPYC).", "a crystal's one-shot HSE06 single point in VASP, after one in r²SCAN+rVV10, 2 runs (12 to 24 atoms): 135 to 200 s each on 8 vCPUs (AMD EPYC).", "a crystal's r²SCAN+rVV10 relaxation in VASP, with steps from PET-MAD (40 atoms): 2,114 s on 32 vCPUs (Intel Xeon).", "a crystal's single points in VASP, in r²SCAN+rVV10, r²SCAN, PBEsol and the LDA, with Bader's charges by critic2 (40 atoms): 1,266 s on 32 vCPUs (AMD EPYC).", "a crystal's one-shot HSE06 single point in VASP, after one in r²SCAN+rVV10 (40 atoms): 1,296 s on 16 vCPUs (AMD EPYC).", "a crystal's r²SCAN+rVV10 relaxation in VASP, with steps from PET-MAD (12 atoms): 473 s on 16 vCPUs (AMD EPYC).", "a crystal's single points in VASP, in r²SCAN+rVV10, r²SCAN, PBEsol and the LDA, with Bader's charges by critic2 (12 atoms): 176 s on 16 vCPUs (AMD EPYC)."]}